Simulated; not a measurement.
{"formula": "Y12Cu5In", "space_group": "Immm", "property": "relaxed structure and formation energy", "method": {"name": "r²SCAN", "program": "dft", "known_error": "On alloys and other crystals with few anions or none in our tests, it missed measured formation enthalpies by 0.05 eV per atom and volumes by 1.5% on average. Its competing phases and elements may have used any of our builds. Put on one zero, their energies agreed within 0.13 meV per atom in nine of ten, but about one magnetic run in fifty ended in another state."}, "notes": ["A learned potential took the relaxation's first steps, and DFT finished it. No distortion of lower symmetry was looked for, except any that an order of spins or orbitals brings, so the crystal may be unstable against one.", "The hull is built from a list of measured and predicted phases of these elements, in the same method. Most of those were relaxed by a learned potential and then loosely by DFT, which in a few left the potential's cell as it was.", "In our tests the cohesive energies of 22 transition metals missed by 0.4 eV per atom on average, and a compound carries its elements' errors in proportion.", "The states at the Fermi level are averaged over about 0.1 eV.", "A label such as Y1 counts that element's sites, in the structure's order.", "The formation energy is relative to hcp Y (ferromagnetic in r²SCAN, unlike the real metal; the moments lower that metal by about 40 meV per Y atom), fcc Cu and tetragonal In.", "Our list of phases has no other structure of this formula, so none was compared."], "structure": {"cell": {"a": 9.519, "b": 9.749, "c": 10.082}, "sites": [["Y", "8l", 0, 0.1917, 0.2235], ["Y", "8m", 0.3024, 0, 0.3225], ["Y", "8n", 0.2859, 0.1806, 0], ["Cu", "2a", 0, 0, 0], ["Cu", "4g", 0, 0.3623, 0], ["Cu", "4j", 0.5, 0, 0.1212], ["In", "2c", 0.5, 0.5, 0]], "relaxed_in": "r²SCAN", "before_relaxation": {"source": "a calculated one from the Alexandria database", "space_group": "Immm", "cell": {"a": 9.508, "b": 9.708, "c": 10.16}, "sites": [["Y", "8l", 0, 0.1904, 0.2295], ["Y", "8m", 0.3023, 0, 0.3219], ["Y", "8n", 0.2809, 0.1804, 0], ["Cu", "2a", 0, 0, 0], ["Cu", "4g", 0, 0.3572, 0], ["Cu", "4j", 0.5, 0, 0.1205], ["In", "2c", 0.5, 0.5, 0]]}}, "values": {"formation_energy_eV_per_atom": -0.215, "energy_above_hull_meV_per_atom": 10, "cohesive_energy_eV_per_atom": 4.18, "band_gap_eV": 0.0, "states_at_fermi_level_per_eV_per_atom": 0.76, "unenhanced_sommerfeld_coefficient_mJ_per_K2_per_mol_of_atoms": 1.79, "density_g_per_cm3": 5.32, "volume_Å3_per_atom": 25.99, "magnetic_order": "none", "dimensions_of_bonding": 3, "is_polar": false, "nearest_neighbours_Å": {"Cu–Cu": 2.44, "Y–Cu": 2.77, "Y–In": 3.36}, "neighbours": {"Y1": "3 Cu (1 at 2.80, 1 at 2.93 and 1 at 3.39 Å, the nearest two 76° apart), 1 In at 3.36 Å and 9 Y at 3.53 to 3.74 Å", "Y2": "3 Cu (1 at 2.77 and 2 at 2.92 Å), 1 In at 3.39 Å and 10 Y at 3.57 to 3.76 Å", "Y3": "4 Cu (2 at 2.96, 1 at 3.24 and 1 at 3.25 Å), 9 Y at 3.52 to 3.70 Å and 1 In at 3.72 Å", "Cu1": "8 Y (4 at 2.93 and 4 at 3.24 Å)", "Cu2": "1 Cu at 2.68 Å and 8 Y (2 at 2.80, 4 at 2.92 and 2 at 3.25 Å)", "Cu3": "1 Cu at 2.44 Å and 8 Y (2 at 2.77, 4 at 2.96 and 2 at 3.39 Å)", "In": "12 Y (4 at 3.36, 4 at 3.39 and 4 at 3.72 Å) [icosahedron]"}, "lowest_mixture_of_other_formulas": [{"formula": "Y12Cu6In", "space_group": "Im-3", "share_of_atoms": 0.844, "formation_energy_eV_per_atom": -0.24, "structure_is_from": "Alexandria"}, {"formula": "Y", "share_of_atoms": 0.082}, {"formula": "Y14Cu3In3", "space_group": "P4_2/nmc", "share_of_atoms": 0.074, "formation_energy_eV_per_atom": -0.303, "structure_is_by_analogy": true}], "energy_above_that_mixture_meV_per_atom": 10}, "notes_on_the_results": {"notes": ["The relaxed crystal is itself among the listed phases, one from Alexandria.", "No lower state came from starting with parallel or opposed spins. The relaxation ended with a net 0.49 μB in its cell of 18 atoms, which counts as only a trace, so the final run had no spin."]}, "run_times": {"relaxation_and_ground_state": ["The learned potential PET-MAD, first guess at the structure, which DFT may not use (18 atoms): 13 s on 4 vCPUs (AMD EPYC).", "r²SCAN single point, 2 runs (18 atoms): 18 s (72 k-points, light settings) and 33 s (3×3×3 k-mesh, spin-polarised) on 4 vCPUs (AMD EPYC).", "r²SCAN single point, 10 runs (18 atoms): from 14 s (192 k-points) to 93 s (72 k-points, spin-polarised, light settings) on 16 vCPUs (AMD EPYC), summing to 5.7 min.", "r²SCAN relaxation (18 atoms, 96 k-points, spin-polarised, 5 steps): 47 s on 16 vCPUs (AMD EPYC).", "r²SCAN single point with band energies (18 atoms, 96 k-points, bands at 107 k-points): 26 s on 16 vCPUs (AMD EPYC).", "Together these used 1.9 vCPU-hours."]}}